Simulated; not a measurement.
{"formula": "C10H18O4", "space_group": "P-1", "property": "relaxed structure and formation energy", "method": {"name": "r²SCAN+rVV10", "program": "dft", "known_error": "On molecular and organic crystals with hydrogen in our tests, none with a Hubbard U, it put 14 formation energies 0.1 eV per atom below their measured enthalpies, and made volumes 5% too small, on average. Its competing phases and elements may have used any of our builds. Put on one zero, their energies agreed within 0.13 meV per atom in nine of ten, but about one magnetic run in fifty ended in another state."}, "notes": ["A learned potential took the relaxation's first steps, and DFT finished it. No distortion of lower symmetry was looked for, except any that an order of spins or orbitals brings, so the crystal may be unstable against one.", "The hull is built from a list of measured and predicted phases of these elements, in the same method. Most of those were relaxed by a learned potential and then loosely by DFT, which in a few left the potential's cell as it was.", "The formation energy leaves out zero-point energy, which matters with so much hydrogen.", "The cohesive energy is relative to free atoms, and not to free molecules.", "An organic compound can lie far above the hull and still keep, since its bonds change only over high barriers.", "The groups are judged by their atoms' distances, and leave out bonds to metals.", "A label such as C1 counts that element's sites, in the structure's order.", "The formation energy is relative to graphite, H₂ molecules and O₂ molecules.", "Our list of phases has no other structure of this formula, so none was compared.", "In a crystal of molecules, the gap in r²SCAN+rVV10 was typically 35 to 45% narrower than by G₀W₀ in our tests."], "structure": {"cell": {"a": 4.222, "b": 7.731, "c": 8.593, "alpha": 113.41, "beta": 89.92, "gamma": 98.31}, "sites": [["C", "2i", 0.0313, 0.4939, 0.0842], ["C", "2i", 0.1892, 0.3251, 0.0644], ["C", "2i", 0.2366, 0.0974, 0.359], ["C", "2i", 0.323, 0.1311, 0.2019], ["C", "2i", 0.3614, 0.2669, 0.5232], ["H", "2i", -0.024, 0.0595, 0.3559], ["H", "2i", 0.1883, 0.5121, 0.8502], ["H", "2i", 0.1914, 0.6215, 0.1691], ["H", "2i", 0.2561, 0.3925, 0.5357], ["H", "2i", 0.241, 0.0064, 0.0858], ["H", "2i", 0.3048, 0.2352, 0.6339], ["H", "2i", 0.3376, 0.9712, 0.35], ["H", "2i", 0.378, 0.6948, 0.474], ["H", "2i", 0.4184, 0.8293, 0.8003], ["O", "2i", 0.1689, 0.2885, 0.2041], ["O", "2i", 0.3236, 0.2337, 0.9402]], "relaxed_in": "r²SCAN+rVV10", "before_relaxation": {"source": "a measured one from the Crystallography Open Database", "space_group": "P-1", "cell": {"a": 4.372, "b": 7.829, "c": 8.718, "alpha": 113.01, "beta": 90.93, "gamma": 97.05}, "sites": [["C", "2i", 0.0322, 0.4934, 0.0832], ["C", "2i", 0.1892, 0.3267, 0.0645], ["C", "2i", 0.2393, 0.0982, 0.3539], ["C", "2i", 0.3227, 0.1334, 0.2006], ["C", "2i", 0.35, 0.2636, 0.5167], ["H", "2i", 0.014, 0.0638, 0.347], ["H", "2i", 0.157, 0.5148, 0.8621], ["H", "2i", 0.17, 0.6027, 0.1585], ["H", "2i", 0.255, 0.375, 0.5259], ["H", "2i", 0.256, 0.0243, 0.0983], ["H", "2i", 0.305, 0.2359, 0.6149], ["H", "2i", 0.336, 0.9888, 0.3496], ["H", "2i", 0.422, 0.701, 0.478], ["H", "2i", 0.453, 0.8282, 0.7979], ["O", "2i", 0.1652, 0.2871, 0.2005], ["O", "2i", 0.3235, 0.2401, 0.945]]}}, "values": {"formation_energy_eV_per_atom": -0.385, "energy_above_hull_meV_per_atom": 116, "cohesive_energy_eV_per_atom": 4.46, "band_gap_eV": 5.27, "gap_is_direct": false, "least_direct_gap_eV": 5.32, "density_g_per_cm3": 1.32, "volume_Å3_per_atom": 7.94, "magnetic_order": "none", "covalent_groups_of_non_metals_per_formula_unit": {"C10H18O4": 1}, "dimensions_of_bonding": 0, "is_polar": false, "nearest_neighbours_Å": {"C–H": 1.09, "C–O": 1.21}, "neighbours": {"C1 and C3": "2 H at 1.09 to 1.10 Å (106° apart) and 2 C at 1.50 to 1.52 Å (C–C–C 112 to 113°)", "C2": "2 O at 1.21 and 1.34 Å (124° apart) and 1 C at 1.50 Å", "C4": "2 H at 1.09 Å (108° apart), 1 O at 1.45 Å and 1 C at 1.51 Å (O–C–C 108°)", "C5": "3 H at 1.09 Å and 1 C at 1.52 Å", "H1, H2, H3, H4, H5, H6, H7, H8 and H9": "1 C at 1.09 to 1.10 Å", "O1": "2 C at 1.34 and 1.45 Å (116° apart)", "O2": "1 C at 1.21 Å"}, "lowest_mixture_of_other_formulas": [{"formula": "CH4", "space_group": "I-43m", "share_of_atoms": 0.391, "formation_energy_eV_per_atom": -0.258, "structure_is_from": "the Materials Project"}, {"formula": "H2O", "space_group": "R-3", "share_of_atoms": 0.375, "formation_energy_eV_per_atom": -1.067, "structure_is_from": "the Materials Project"}, {"formula": "C", "share_of_atoms": 0.234}], "energy_above_that_mixture_meV_per_atom": 116}, "measured": ["Measured at 90 K: a = 4.372 Å, b = 7.829 Å, c = 8.718 Å, α = 113.01°, β = 90.93° and γ = 97.05° (Joseph and Sathishkumar, Acta crystallographica Section B, Structural science, crystal engineering and materials, 2014; COD 2311653). The relaxed volume is 6.5% smaller. In the measured cell, the relaxed fractional coordinates put every atom but H within 0.07 Å of its measured place, and every H within 0.20 Å. A measured place of H is often rough, above all where it was found with X-rays, which hardly see H and put it too near the atom that it is bonded to.", "Measured: volume 8.50 Å³/atom (90 K, diffraction)."], "notes_on_the_results": {"notes": ["Its volume ends 7% smaller than in the measured structure from which it began. The calculation leaves out thermal and zero-point expansion.", "The strongest bonds, judged by their lengths, form separate C₁₀H₁₈O₄ groups, and the shortest contact between those is H–H at 2.33 Å. Between atoms other than H it is C–O at 3.19 Å.", "No moments survive from a start with parallel spins.", "The band gap is indirect, from a point near k = (0.27, −0.27, 0.08) to Γ. The least direct gap lies at Γ. Here k is in the reciprocal axes of the conventional cell."]}, "run_times": {"relaxation_and_ground_state": ["The learned potential PET-MAD, first guess at the structure, which DFT may not use (32 atoms): 15 s on 4 vCPUs (Intel Xeon).", "r²SCAN+rVV10 single point (32 atoms, 45 k-points, spin-polarised): 8 s on 16 vCPUs (AMD EPYC).", "r²SCAN+rVV10 relaxation, 3 runs (32 atoms): from 8 s (48 k-points, 2 steps) to 20 s (45 k-points, 15 steps) on 16 vCPUs (AMD EPYC), summing to 40 s.", "r²SCAN+rVV10 single point with band energies, 2 runs (32 atoms, 48 k-points): 7 s (bands at 22 k-points) and 10 s (bands at 147 k-points) on 16 vCPUs (AMD EPYC).", "Together these used 18 vCPU-minutes."]}}